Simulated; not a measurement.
{"formula": "NiRhNbO6", "space_group": "P4_2nm", "property": "electric field gradients and quadrupole couplings", "method": {"name": "r²SCAN+U (U = 2.4 eV on Ni)", "program": "our DFT code", "known_error": "In our tests on 74 crystals, none a known magnet or with a U, 83 quadrupole couplings lay typically 10% from the measured ones, but small ones can be far off, and in four salts with nearly degenerate d orbitals Fe's Mössbauer splittings were mostly 1.6 to 3 times too large."}, "notes": ["The gradients are for atoms at rest. Vzz is the tensor's principal value of largest size. A coupling is the size of eQVzz/h, for the isotope's tabulated quadrupole moment Q (Stone, IAEA, INDC(NDS)-0833, 2021). A site's number counts its element's sites in the structure's order.", "The gradient at Ni is less sure than the known error says. In our repeats of gradients over 0.3 × 10²¹ V/m² that passed our other checks, our DFT code's and VASP's sizes differed by over a quarter at 17 of 48 sites of Ni and 12 of 44 of Ir, against 4% of all others.", "The gradients are those of the magnetic state, whose order, uneven filling of the orbitals or slight distortion can give a site a gradient or an asymmetry that the structure's symmetry forbids. Where it makes a site's atoms differ, the largest is given. An NQR line leaves out the hyperfine field of that order, which would split it.", "The remaining notes are on the crystal's structure and ground state.", "r²SCAN+U can choose the wrong magnetic order, or give one to a crystal that really has none."], "caution": "The crystal's structure or ground state is in some doubt; see the notes after the results.", "values": {"sites": {"Ni": {"Vzz_1e21_V_per_m2": -3.17, "asymmetry": 0.0, "isotope": "61Ni", "quadrupole_coupling_size_MHz": 12.4, "highest_NQR_line_MHz": 6.22}, "Rh": {"Vzz_1e21_V_per_m2": 12.3, "asymmetry": 0.17}, "Nb": {"Vzz_1e21_V_per_m2": 5.46, "asymmetry": 0.55, "Vzz_axis": "at right angles to c", "isotope": "93Nb", "quadrupole_coupling_size_MHz": 42.3, "highest_NQR_line_MHz": 6.87}, "O1": {"Vzz_1e21_V_per_m2": 8.17, "asymmetry": 0.12, "isotope": "17O", "quadrupole_coupling_size_MHz": 5.05, "highest_NQR_line_MHz": 1.51}, "O2": {"Vzz_1e21_V_per_m2": 6.78, "asymmetry": 0.57, "isotope": "17O", "quadrupole_coupling_size_MHz": 4.2, "highest_NQR_line_MHz": 1.19}, "O3": {"Vzz_1e21_V_per_m2": 7.33, "asymmetry": 0.44, "isotope": "17O", "quadrupole_coupling_size_MHz": 4.54, "highest_NQR_line_MHz": 1.32}}}, "structure": {"cell": {"a": 4.615, "c": 9.117}, "sites": [["Ni", "2a", 0, 0, 0], ["Rh", "2a", 0, 0, 0.3346], ["Nb", "2a", 0, 0, 0.6653], ["O", "4c", 0.1947, 0.1947, 0.5015], ["O", "4c", 0.1969, 0.1969, 0.1721], ["O", "4c", 0.2075, 0.2075, 0.8285]], "relaxed_in": "r²SCAN+U (U = 2.4 eV on Ni)", "starting_structure": "a calculated one from the Alexandria database"}, "ground_state": {"method": "r²SCAN+U", "program": "our DFT code", "energy_above_hull_meV_per_atom": 89, "magnetic_order": "antiferromagnetic"}, "notes_on_the_results": {"notes": ["By Löwdin's projections, Nb's d orbitals hold 3.00 electrons, and dxy + dx²−y² − (dxz + dyz)/2 − dz² is +0.09, with z along the axis of Vzz. These counts move charge from anions to cations, so they compare only between sites with like neighbours, and to about 0.03 electron. A positive imbalance makes Vzz more positive, but uneven p orbitals, which aren't counted, often outweigh it.", "The remaining notes are on the crystal's structure and ground state.", "The electrons with a U may settle in several states, and this is the lowest that a search found in this cell.", "The crystal has moments on Rh, which has no U, and in our tests on such compounds the gap in r²SCAN+U was typically a third of HSE06's.", "The ground state leaves out spin–orbit coupling, which is strong on Rh, and can change or remove the moments, and with them the order and any gap."]}, "run_times": {"this_property": ["Our DFT code, r²SCAN+U single point with electric field gradients (36 atoms, 100 k-points, spin-polarised): 48 s on 16 vCPUs (AMD EPYC).", "Our DFT code, r²SCAN+U single point (36 atoms, 100 k-points, spin-polarised): 70 s on 16 vCPUs (AMD EPYC).", "Together these used 31 vCPU-minutes."]}}